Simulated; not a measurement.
{"formula": "Cd5SeS4", "space_group": "R3m", "property": "Raman spectrum", "method": {"name": "harmonic modes at Γ, from force constants by displacements in r²SCAN+rVV10, and Born charges and Raman tensors by perturbation theory in r²SCAN, with Placzek's formula for a powder's areas at 532 nm and 300 K, off resonance", "program": "The DFT code, with our own scripts for the modes, their symmetries and their areas", "known_error": "In our tests on 40 insulators, half of 110 measured Raman lines were met within 1.4%, and nine in ten within 7%; the line of largest area was the one that is measured strongest in 8 of 10 crystals (whose spectra we took from memory), and no efficiency was set against a measured one."}, "notes": ["Strongest means of largest area. Widths aren't calculated, and a narrow line may stand taller.", "Only a few kinds of bond are examined in naming a mode's motion, so it may also stretch others.", "Polar modes are given at their transverse frequencies, with only the Raman area that is scattered within about 15 cm⁻¹ of those. Their longitudinal and oblique waves scatter at other frequencies, and are left out of the lines, the total and the shares.", "The remaining notes are on the crystal's structure and ground state.", "The gap in r²SCAN+rVV10 is typically 20 to 30% too narrow, by our tests."], "caution": "Some of these results are doubtful; see the notes after them.", "values": {"lines_allowed_by_symmetry": 18, "strongest_line_cm-1": 232, "strongest_line_percent_of_area": 37, "strongest_line_efficiency_1e-9_per_cm_per_sr": 96, "total_efficiency_1e-9_per_cm_per_sr": 260, "lines": [{"frequency_cm-1": 25, "symmetry": "E", "area_percent_of_strongest": null, "kinetic_energy_and_motion": "Cd 71%, Se 20%"}, {"frequency_cm-1": 28, "symmetry": "E", "area_percent_of_strongest": null, "kinetic_energy_and_motion": "Cd 79%, S 18%"}, {"frequency_cm-1": 35, "symmetry": "E", "area_percent_of_strongest": null, "kinetic_energy_and_motion": "Cd 80%, S 15%"}, {"frequency_cm-1": 38, "symmetry": "E", "area_percent_of_strongest": null, "kinetic_energy_and_motion": "Cd 83%, S 17%"}, {"frequency_cm-1": 78, "symmetry": "A1", "area_percent_of_strongest": 3, "kinetic_energy_and_motion": "Cd 75%, Se 15%"}, {"frequency_cm-1": 82, "symmetry": "A1", "area_percent_of_strongest": 32, "kinetic_energy_and_motion": "Cd 84%, S 16%"}, {"frequency_cm-1": 127, "symmetry": "A1", "area_percent_of_strongest": 3, "kinetic_energy_and_motion": "Cd 92%"}, {"frequency_cm-1": 130, "symmetry": "A1", "area_percent_of_strongest": 34, "kinetic_energy_and_motion": "Cd 94%"}, {"frequency_cm-1": 180, "symmetry": "E", "area_percent_of_strongest": 13, "kinetic_energy_and_motion": "Se 61%, Cd 38%; stretches Cd–Se"}, {"frequency_cm-1": 193, "symmetry": "A1", "area_percent_of_strongest": 21, "kinetic_energy_and_motion": "Se 62%, Cd 32%; stretches Cd–Se"}, {"frequency_cm-1": 232, "symmetry": "E", "area_percent_of_strongest": 100, "kinetic_energy_and_motion": "S 78%, Cd 21%; stretches Cd–S"}, {"frequency_cm-1": 238, "symmetry": "E", "area_percent_of_strongest": "<1", "kinetic_energy_and_motion": "S 80%, Cd 20%; stretches Cd–S"}, {"frequency_cm-1": 244, "symmetry": "E", "area_percent_of_strongest": 13, "kinetic_energy_and_motion": "S 82%, Cd 18%; stretches Cd–S"}, {"frequency_cm-1": 249, "symmetry": "E", "area_percent_of_strongest": "<1", "kinetic_energy_and_motion": "S 83%, Cd 17%; stretches Cd–S"}, {"frequency_cm-1": 250, "symmetry": "A1", "area_percent_of_strongest": 29, "kinetic_energy_and_motion": "S 74%, Cd 17%; stretches Cd–S"}, {"frequency_cm-1": 296, "symmetry": "A1", "area_percent_of_strongest": 18, "kinetic_energy_and_motion": "S 84%, Cd 16%; stretches Cd–S"}, {"frequency_cm-1": 297, "symmetry": "A1", "area_percent_of_strongest": 4, "kinetic_energy_and_motion": "S 89%; stretches Cd–S"}, {"frequency_cm-1": 299, "symmetry": "A1", "area_percent_of_strongest": 4, "kinetic_energy_and_motion": "S 94%; stretches Cd–S"}], "optical_modes_by_where_symmetry_allows_them": {"Raman and infrared": "9A1 + 9E"}, "mean_electronic_permittivity": 5.7}, "structure": {"cell": {"a": 4.171, "c": 51.13}, "sites": [["Cd", "3a", 0, 0, 0], ["Cd", "3a", 0, 0, 0.1965], ["Cd", "3a", 0, 0, 0.3987], ["Cd", "3a", 0, 0, 0.5955], ["Cd", "3a", 0, 0, 0.7976], ["Se", "3a", 0, 0, 0.6471], ["S", "3a", 0, 0, 0.0494], ["S", "3a", 0, 0, 0.2461], ["S", "3a", 0, 0, 0.4483], ["S", "3a", 0, 0, 0.8472]], "relaxed_in": "r²SCAN+rVV10", "starting_structure": "a calculated one from the Alexandria database"}, "ground_state": {"method": "r²SCAN+rVV10", "program": "dft", "energy_above_hull_meV_per_atom": 7, "magnetic_order": "none"}, "notes_on_the_results": {"notes": ["Its lines under 50 cm⁻¹ aren't counted among the strongest, in the shares or in the efficiencies. They lie close to the laser's own line, and their areas go nearly as the inverse square of an unsure frequency. As calculated, and in percent of the strongest line above 50 cm⁻¹, those areas are 4 at 25, 1 at 28, 4 at 35 and under 1 at 38 cm⁻¹.", "For the three strongest lines above 50 cm⁻¹, the sites with at least 15% of the kinetic energy are: S3 (28%) and S4 (28%) in the E line at 232 cm⁻¹; Cd1 (39%), Cd4 (27%) and Cd3 (22%) in the A1 line at 130 cm⁻¹; Cd2 (33%) and Cd3 (28%) in the A1 line at 82 cm⁻¹. An element's sites are numbered in the structure's order.", "With a least direct gap of only 1.16 eV in r²SCAN+rVV10, the Raman strengths are rough, and in our test a gap of 1.2 eV gave ZnO the wrong strongest line. They grow fast as a gap narrows, so any error in the gap shows in them, and a laser of 2.33 eV that is near the real gap, or above it, gives other strengths, by resonance.", "A separate calculation of its harmonic spectrum, by frozen waves, found no imaginary mode at its own wavevectors."]}, "run_times": {"this_property": ["r²SCAN+rVV10 finite-difference Γ-point phonons with their ground state (10 atoms, 121 k-points): 5.7 min on 4 vCPUs (Intel Xeon 6975P-C).", "r²SCAN DFPT permittivity and Born charges with their ground state (10 atoms, 121 k-points, further k-points of its own for the field's response): 65 s on 16 vCPUs (AMD EPYC).", "r²SCAN DFPT Raman tensors and χ⁽²⁾ with their ground state (10 atoms, 49 k-points, 392-point k-mesh for the density and further k-points of its own for the field's response): 20 min on 16 vCPUs (AMD EPYC).", "Together these used 5.9 vCPU-hours."]}}